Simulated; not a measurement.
{"formula": "DyMo2SbO9", "space_group": "C2/c", "property": "Mössbauer parameters", "of": {"nucleus": "121Sb"}, "method": {"name": "r²SCAN", "program": "our DFT code", "known_error": "In our tests its isomer shifts missed 16 measured ones by 0.5 mm/s on average, and its quadrupole couplings missed 83 measured ones of various elements, three of them Sb's, by 10% in the median."}, "notes": ["The parameters are for atoms at rest. Velocities are for the γ ray of 37.13 keV. The coupling is eQVzz, for the ground level's tabulated quadrupole moment Q of −543 mb (Stone, IAEA, INDC(NDS)-0833, 2021).", "The isomer shift is against InSb, from the density at the nucleus by a straight line that is fitted to the measured shifts of 16 sites. In our tests that line put InSb itself at +0.47 mm/s, and not at zero. How well it ranks similar crystals hasn't been tested. Any hyperfine field from the 4f moments of Dy is left out.", "Spin–orbit coupling is left out, which can move the gradients at and beside Sb. In our tests it moved some heavy elements' by next to nothing, and Bi's in Bi₂Se₃ by over half.", "The remaining notes are on the crystal's structure and ground state.", "Dy is calculated as trivalent, with its 4f electrons held in the core, so their moment and levels are left out. Its PAW file is pslibrary's, regenerated with an added f projector that was set by agreement with VASP.", "The gap in r²SCAN is usually too narrow, but the 4f levels that are left out, above all Pr's and Tb's, can really lie inside a wide gap, and make the real one narrower still.", "The ground state's values with spin–orbit coupling are our DFT code's without it, plus the changes that VASP finds in r²SCAN, since our DFT code can't add it with our PAW files that hold 4f electrons in the core."], "values": {"sites": {"Sb": {"isomer_shift_mm_per_s": -3.77, "quadrupole_coupling_mm_per_s": 17.48, "Vzz_1e21_V_per_m2": -39.9, "asymmetry": 0.06, "Vzz_axis": "at 38° to its shortest bond (to O)"}}}, "structure": {"cell": {"a": 12.901, "b": 14.098, "c": 10.708, "beta": 123.9}, "sites": [["Dy", "4e", 0, 0.1259, 0.25], ["Dy", "4e", 0, 0.6712, 0.25], ["Mo", "8f", 0.1533, 0.1066, 0.0266], ["Mo", "8f", 0.2462, 0.1882, 0.6956], ["Sb", "8f", 0.1352, 0.4821, 0.5345], ["O", "8f", 0.0183, 0.4416, 0.6012], ["O", "8f", 0.0808, 0.0143, 0.8988], ["O", "8f", 0.0831, 0.2141, 0.9339], ["O", "8f", 0.1175, 0.2625, 0.2725], ["O", "8f", 0.1339, 0.0881, 0.1757], ["O", "8f", 0.1401, 0.1651, 0.5042], ["O", "8f", 0.1785, 0.2693, 0.7545], ["O", "8f", 0.1873, 0.4085, 0.9229], ["O", "8f", 0.2135, 0.423, 0.2014]], "relaxed_in": "r²SCAN", "starting_structure": "a calculated one from the Materials Project"}, "ground_state": {"method": "r²SCAN", "program": "our DFT code", "energy_above_hull_meV_per_atom": 0, "magnetic_order_without_4f_moments": "none"}, "notes_on_the_results": {"notes": ["By Löwdin's projections, Sb's valence shell holds 1.68 s and 1.83 p electrons, of which the p orbital along the axis of Vzz holds 0.84 electrons, and the two across it 0.49 each on average. These counts move charge from anions to cations, so they compare only between sites with like neighbours, and to about 0.03 electron. In our tests such counts followed large changes of a gradient, but not always those of about 10%. In a few test crystals an s electron was worth about −19 mm/s of shift, and a p electron +1."]}, "run_times": {"this_property": ["Our DFT code, r²SCAN single point with electric field gradients (52 atoms, 48 k-points): 46 s on 16 vCPUs (AMD EPYC).", "Our DFT code, r²SCAN single point (52 atoms, 48 k-points): 68 s on 16 vCPUs (AMD EPYC).", "Together these used 30 vCPU-minutes."]}}